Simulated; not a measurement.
{"formula": "MgSiP2", "space_group": "I-42d", "property": "relaxed structure and ground state", "method": {"name": "PBEsol", "program": "dft", "in_general": "The crystal is relaxed with density functional theory in a plane-wave PAW code, using PBEsol, a GGA functional, with spin. DFT starts from a learned potential's guess (PET-MAD or PET-OMat) where that lies near the starting structure, and from the starting structure too where the guess goes far. A few collinear magnetic orders are tried wherever a moment survives, and the relaxation keeps the starting symmetry unless such an order lowers it. All this is at 0 K, for perfectly ordered crystals, without zero-point energy, spin–orbit coupling, a Hubbard U or long-range dispersion forces."}, "values": {"volume_Å3_per_atom": 20.7, "density_g_per_cm3": 2.29, "formation_energy_eV_per_atom": -0.418, "band_gap_eV": 1.15, "least_direct_gap_eV": 1.15, "magnetic_order": "none"}, "structure": {"cell": {"a": 5.734, "c": 10.073}, "sites": [["Mg", "4a", 0, 0, 0], ["Si", "4b", 0, 0, 0.5], ["P", "8d", 0.2926, 0.25, 0.125]], "relaxed_in": "PBEsol", "starting_structure": "a calculated one from the Open Quantum Materials Database", "before_relaxation": {"space_group": "I-42d", "cell": {"a": 5.737, "c": 10.253}, "sites": [["Mg", "4a", 0, 0, 0], ["Si", "4b", 0, 0, 0.5], ["P", "8d", 0.2911, 0.25, 0.125]]}}, "notes_on_the_results": {"notes": ["Relaxed MgSiP₂: space group I-42d, 8 atoms in the primitive cell, 20.70 Å³ per atom, 2.29 g/cm³", "Neighbours: Mg has 4 P at 2.54 Å [MgP₄ tetrahedron, angles 104 to 121°]. Si has 4 P at 2.25 Å [SiP₄ tetrahedron]. P has 2 Si at 2.25 Å (116° apart) and 2 Mg at 2.54 Å. The shortest Mg–Mg distance is 3.82 Å, Mg–Si 3.82 Å and Si–Si 3.82 Å.", "Formation energy: −0.418 eV per atom, from hcp Mg (space group P6_3/mmc), Si (space group Fd-3m) and black P (space group Cmce; measured enthalpies start from red P or else from white P, which lies higher).", "Magnetism: no moments survive from a start with parallel spins.", "Band gap (PBEsol): 1.15 eV, direct, at Γ."]}, "run_times": {"this_calculation": ["PBEsol single point, 2 runs (8 atoms): 6 s (245 k-points) and 11 s (75 k-points, spin-polarised) on 4 vCPUs (Intel Xeon).", "PBEsol relaxation (8 atoms, 75 k-points, 5 steps): 18 s on 4 vCPUs (Intel Xeon).", "PBEsol single point with band energies, 2 runs (8 atoms, 75 k-points): 5 s (bands at 3 k-points) and 12 s (bands at 59 k-points) on 4 vCPUs (Intel Xeon).", "Together these used 3.5 vCPU-minutes."]}}